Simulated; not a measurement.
{"formula": "ZnS", "space_group": "F-43m", "property": "the elastic constants, and the bulk, shear and Young's moduli", "method": {"name": "small strains, starting from the crystal as relaxed in PBEsol", "program": "our DFT code", "run_in": "PBEsol", "as_run": ["Our DFT code strained the relaxed crystal, in PBEsol."], "in_general": "The cell is strained slightly along each independent direction, its atoms are relaxed, and the elastic constants are read from the stresses, in the ground state's own method and magnetic order. The moduli are Hill's means for a dense polycrystal at 0 K. They say how a perfect crystal gives at first, and nothing of when it yields or breaks. Our DFT code, VASP or ABINIT gives the forces and stresses, and our own scripts fit the constants to them. Outside our DFT code they also relax the atoms, and they correct VASP's stress for its cutoff."}, "notes": ["Our DFT code strained the relaxed crystal, in PBEsol."], "values": {"bulk_modulus_in_GPa": 79, "shear_modulus_in_GPa": 35, "Young's_modulus_in_GPa": 91}, "structure": {"cell": {"a": 5.356}, "sites": [["Zn", "4a", 0, 0, 0], ["S", "4c", 0.25, 0.25, 0.25]], "relaxed_in": "PBEsol", "starting_structure": "a measured one from the Crystallography Open Database"}, "notes_on_the_results": {"notes": ["Elastic constants in GPa (atoms relaxed under strains of about 1%): C₁₁ = 107, C₁₂ = 64.8, C₄₄ = 48.4.", "A polycrystal, by Hill's mean: bulk modulus 78.9 GPa, shear modulus 34.7 GPa, Young's modulus 90.8 GPa, Poisson's ratio 0.31."]}, "run_times": {"this_calculation": ["Our DFT code, PBEsol relaxation in a fixed cell for the elastic constants, 2 runs (2 atoms, 8×8×8 k-mesh, 3 steps): 4 to 5 s each on 4 vCPUs (Intel Xeon)."]}}